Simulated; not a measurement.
{"formula": "CaAgAu2", "space_group": "Pmmn", "property": "optical response and colour of a metal", "method": {"name": "r²SCAN", "program": "dft", "known_error": "In our tests on 21 metals, its reflectance near 633 nm missed the measured one by 4 percentage points in the median, but by 19 to 28 in copper, TiN and AuAl₂, and in an earlier test by 38 in VN."}, "notes": ["The spectrum is that of independent particles, without local fields or spin–orbit coupling. The free electrons' damping isn't calculated, but taken as 0.1 eV. The transitions between bands are smeared by 0.1 eV, and their lifetimes, which would smooth peaks and dips, are left out.", "A reflectance is a flat surface's at normal incidence, and the colour is that of its mirror reflection in daylight. They and ε are means over polarisations. The film is free-standing and has that mean ε, and the sunlight is AM1.5G. The sphere is far smaller than the wavelength, and a value for a range is a mean over photon energy.", "r²SCAN puts the filled d bands of Ag and Au too high, so any transitions from them begin too low, in a true metal by some tenths of an eV.", "The lowest plasmon is taken as the first energy at which ε₁ rises through zero with an ε₂ under 2, or under 5 if that zero is sharp. The strongest peak of energy loss can lie far higher. Over 8 eV ε₁ often grazes zero, so the plasmon can be many eV wide, and another zero could have counted. Its energy hasn't been tested against measurement."], "values": {"unscreened_plasma_energy_of_free_electrons_eV": 5.66, "least_unscreened_plasma_energy_over_polarisations_eV": 5.23, "polarisation_of_plasmon_and_onset": "along a", "lowest_plasmon_eV": 10.11, "interband_onset_eV": null, "reflectance_percent": {"450 nm": 69, "550 nm": 77, "633 nm": 78, "650 nm": 79}, "permittivity_at_633_nm": {"ε1": -17, "ε2": 11}, "interband_ε2": {"0.5 eV": 29, "0.75 eV": 36, "1 eV": 49, "1.25 eV": 38, "1.5 eV": 27, "2 eV": 9.9, "3 eV": 3.0, "5 eV": 5.4}, "plasmonic_quality_−ε1/ε2_at_633_nm": 1.5, "colour_CIELAB": {"L*": 90, "a*": -2, "b*": 6, "C*": 7}, "sunlight_absorbed_by_an_opaque_piece_percent": 26, "daylight_through_a_10_nm_film_percent": 38, "width_of_hyperbolic_range_eV": 0.0, "absorption_of_a_small_sphere_in_water_um2_per_um3": {"400 to 700 nm": 36, "700 to 1350 nm": 3.1}, "mean_interband_ε2_from_800_to_2500_nm": 37}, "structure": {"origin_choice": 2, "cell": {"a": 4.882, "b": 6.426, "c": 5.146}, "sites": [["Ca", "2a", 0.25, 0.25, 0.1826], ["Ag", "2b", 0.25, 0.75, 0.2097], ["Au", "4e", 0.25, 0.0039, 0.6835]], "relaxed_in": "r²SCAN", "starting_structure": "a calculated one from the Alexandria database"}, "ground_state": {"method": "r²SCAN", "program": "dft", "energy_above_hull_meV_per_atom": 63, "magnetic_order": "none"}, "notes_on_the_results": {"notes": ["The free electrons' plasma energy is 5.66 eV (6.1 along a, 5.6 along b and 5.2 along c). The plasmon is given for light polarised along a, where the crystal conducts best. That polarisation's ε₁ first rises through zero at 3.79 eV, but with an ε₂ of 4.5 that is too damped to count as a plasmon. With such a loss a zero counts only if its width is under a fifth of its energy, and this one's width is more than that energy. The lowest zero that is sharp, or has little loss, is the plasmon at 10.11 eV.", "Up to 8 eV, the mean ε₂ of the transitions between bands has local peaks of 53 at 1.1 eV and 5.4 at 4.9 eV. For light polarised along a, the ε₂ of the transitions between bands is already over 1 at 0.3 eV, the lowest energy that is looked at, so no onset is given. A clear window, in which it stays under 1 just above the plasmon, is looked for only where the plasmon lies under 5 eV.", "At 633 nm, by axis, ε is −17 + 11i along a, −19 + 7.7i along b and −13 + 14i along c. Depending on the polarisation, it reflects 79% along a, 86% along b and 70% along c, a contrast of 15 points by the unrounded values.", "Between 0.5 and 5 eV, a small sphere of it in water absorbs with its most prominent peak at 3.05 eV, where its cross-section for each volume is 104 μm² per μm³ and ε is −3.7 + 2.5i for the polarisation that absorbs most. The sphere's plasmon needs ε₁ near −3.5 and a small ε₂.", "From 3.34 eV to 4.28 eV, ε₁ is negative for one polarisation and positive for another, and that is the widest of several such stretches. But to count as hyperbolic it has to be larger in size than ε₂ in both, and no such range is 0.05 eV wide. Within that stretch it comes nearest at 3.53 eV, where ε is −0.14 + 4.3i along a, −0.79 + 3.5i along b and 1.0 + 4.4i along c."]}, "run_times": {"this_property": ["r²SCAN single point with independent-particle optics (8 atoms, 360 k-points, 180-point k-mesh for the optics, 127 bands, k·p interpolation between the k-points): 98 s on 4 vCPUs (AMD EPYC)."]}}